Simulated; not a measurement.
{"property": "XPS core-level shifts at a defect", "host": "fluorite CaF₂", "formula": "CaF2", "space_group": "Fm-3m", "defect": "Y on a site of Ca next to a vacancy of Ca", "symbol": "Y_Ca–v_Ca(-1)", "charge": -1, "series": ["Core-level shifts of Y in fluorite CaF₂", "Core-level shifts of the host's atoms around a guest on a site of Ca next to a vacancy of Ca in fluorite CaF₂"], "method": "Every value is calculated by DFT, and not measured, in the plane-wave PAW program VASP 6.6.1. The cell has 120 sites, on a lattice from r²SCAN in our DFT code, with one mean-value k-point, a cutoff of 410 eV and the PAW files Ca_sv, F and Y_sv. The start is the lowest state of this charge in an earlier search of many sites, shapes and spins, in r²SCAN and HSE06. Its relaxation is in the meta-GGA r²SCAN, as a closed shell. That state's bonds, charges and core levels are used to choose at most three atoms, within 5.5 Å of the defect. On that structure, r²SCAN, the screened hybrid HSE06 and the GGA PBEsol give each one's binding energy as the difference of two total energies (ΔSCF), without and with a whole core hole. Its electron leaves the cell, the valence electrons relax, and the atoms and the other core electrons are held. The hole has no spin, and there is no spin–orbit coupling. Such an energy holds a constant of the PAW file, so only its shift is given, from a reference in the same supercell. Our own code aligns each cell with the perfect one by its far atoms' core levels, and takes out the potential of a charged defect's images, as Kumagai and Oba's point charges (Phys. Rev. B 89, 195205) in the crystal's calculated static permittivity. Bader charges are from critic2, with the smooth valence density summed in the whole density's basins, so they can differ from all-electron ones. The warm-ups start from neutral atoms' density, which in a charged cell draws a harmless warning from VASP's mixer (BRMIX).", "definitions": "A positive shift is to a higher binding energy. It's that between two peaks of one sample, with one Fermi level, in the limit of few defects. A defect that moves the Fermi level also moves all the peaks together, which isn't counted. A charged defect's own potential is counted, with no screening by free carriers or by a nearby defect of the other sign. The initial-state part is from the Kohn–Sham core level in the ground state, and the screening part is the rest, which is negative where the electrons screen the hole better than at the reference. The final state is the one that an SCF with a closed shell reached, and there are no satellites, widths or intensities. Few atoms lie beside a dilute defect, so a shift doesn't show that its peak could be seen. A small v is a vacancy.", "lab_check": "This method missed its lab check, whose mark was a mean miss of 25%. On 36 shifts of a host's atom with one or two known bonds changed, r²SCAN's mean miss was 0.63 eV, or 56% of the measured shifts' mean size (59% in HSE06 and 52% in PBEsol). Of the 34 that were measured at 0.3 eV or more, it gave 33 the right sign and 1 almost no shift, but it gave the smaller shift of Si–H in silicon the wrong sign. All are lines of O, C, Si, Ge or As, so no metal's line was checked, and none was measured at a lone defect in a bulk crystal. They are of the same bond at a surface, at an interface or in a film, where its strain, screening and charge differ. Our shift was too large in 13 of the 14 where our defect was charged (mostly O–H), and too small in 15 of the 22 where it was neutral. On 6 shifts between two forms of a guest, mostly in heavily doped or implanted samples, r²SCAN's mean miss was 2.55 eV (89%), with every sign right. Most of that miss is from two shifts in SiO₂ between forms of opposite charge, which it made about 2.5 times too large.", "known_error": "In our tests in r²SCAN, a cell about twice as large moved 35 shifts at 16 charged defects by a mean 0.02 eV (1.5% of their mean size) and at most 0.08, and 12 shifts at 6 neutral ones by a mean 0.04 eV (6%) and at most 0.15, at a deep defect in silicon. A cutoff of 600 eV with harder PAW files for the light elements moved 20 shifts by a mean 0.01 eV (0.7%). Like atoms' core levels in the perfect cells differ by up to 0.04 eV, and mostly by under 0.01, so a shift of under 0.1 eV means little. Searching 61 defects again, with three times the random moves, found a lower state at 7 of their 183 stable charges (4%).", "lines": [{"line": "Y 3d", "atom": "Y1", "which": "the defect's own Y", "neighbours_in_r²SCAN": "8 F at 2.18 to 2.32 Å", "Bader_charge_in_r²SCAN_e": 2.4, "against": "the line of Y_Ca(+1) in the same crystal", "shift_eV": {"r²SCAN": -1.09, "HSE06": -1.1, "PBEsol": -1.07}, "agreement_between_methods": "The three methods agree on the sign. They span 0.03 eV, or 3% of their mean size.", "parts_in_r²SCAN_eV": {"initial_state": -1.09, "screening": 0.0}, "alignment_and_images_included_in_r²SCAN_eV": -1.05, "reference_sites_in_r²SCAN": [{"neighbours": "8 F at 2.27 to 2.28 Å", "Bader_charge_e": 2.4}]}, {"line": "F 1s", "atom": "F2", "which": "the F whose bonds the defect changes most, or one of several such, which is on or near a site of its own, 2.2 Å from the nearest part of the defect", "neighbours_in_r²SCAN": "1 Y at 2.18 Å and 2 Ca at 2.32 Å", "Bader_charge_in_r²SCAN_e": -0.81, "against": "the line of F in the perfect crystal", "shift_eV": {"r²SCAN": -0.43, "HSE06": -0.42, "PBEsol": -0.42}, "agreement_between_methods": "The three methods agree on the sign. They span 0.01 eV, or 2% of their mean size.", "parts_in_r²SCAN_eV": {"initial_state": -0.4, "screening": -0.03}, "alignment_and_images_included_in_r²SCAN_eV": -0.56, "reference_sites_in_r²SCAN": [{"neighbours": "4 Ca at 2.35 Å", "Bader_charge_e": -0.85}]}, {"line": "F 1s", "atom": "F14", "which": "of the F at and around the defect, the one with the largest initial-state shift, which is on or near a site of its own, 2.6 Å from the nearest part of the defect", "neighbours_in_r²SCAN": "3 Ca at 2.25 Å", "Bader_charge_in_r²SCAN_e": -0.83, "against": "the line of F in the perfect crystal", "shift_eV": {"r²SCAN": -1.22, "HSE06": -1.24, "PBEsol": -1.15}, "agreement_between_methods": "The three methods agree on the sign. They span 0.09 eV, or 7% of their mean size.", "parts_in_r²SCAN_eV": {"initial_state": -1.26, "screening": 0.04}, "alignment_and_images_included_in_r²SCAN_eV": -0.51, "reference_sites_in_r²SCAN": [{"neighbours": "4 Ca at 2.35 Å", "Bader_charge_e": -0.85}]}], "structure_in_r²SCAN": {"shape": "One Y lies on an 8-fold site of Ca, with 8 F at 2.18 to 2.32 Å. An 8-fold site of Ca is empty, 3.81 Å from the Y.", "largest_force_eV_per_Å": 0.02, "triplet_above_the_closed_shell_at_this_structure_and_k_point_eV": 8.13, "nearest_and_most_shifted_atoms": {"columns": "atom, x, y and z (Å from the defect's middle), Bader charge (e), and initial-state shift (eV; Ca 2p, F 1s and Y 3d) from its own site in the perfect crystal, or for one of the defect's own atoms from its reference", "rows": ["Y1 -1.347 0.001 1.347 +2.40 -1.09", "F2 -0.176 -1.422 0.176 -0.81 -0.40", "F3 -0.180 1.438 0.180 -0.81 -0.40", "F4 -2.748 1.303 0.064 -0.84 +0.06", "F5 -0.064 1.302 2.754 -0.84 +0.06", "F6 -2.752 -1.299 0.061 -0.84 +0.06", "F7 -0.063 -1.303 2.752 -0.84 +0.06", "F8 -2.691 1.315 2.698 -0.84 +0.17", "F9 -2.691 -1.321 2.691 -0.84 +0.17", "F10 -0.145 -1.488 -2.816 -0.83 -1.21", "F11 2.818 1.495 0.145 -0.83 -1.20", "F12 -0.151 1.496 -2.814 -0.83 -1.20", "F13 2.830 -1.498 0.140 -0.83 -1.20", "F14 2.846 1.486 -2.848 -0.83 -1.26", "F15 2.850 -1.500 -2.840 -0.83 -1.26", "Ca16 4.023 -0.002 1.324 +1.69 -0.64", "Ca17 4.028 2.669 -1.350 +1.69 -0.66", "Ca18 4.042 -2.683 -1.345 +1.69 -0.67"]}, "references": {"Y_Ca(+1)": "One Y lies on an 8-fold site of Ca, with 8 F at 2.27 to 2.28 Å."}, "primitive_cell_Å": ["2.7193 -2.7193 0.0000", "-2.7193 0.0000 -2.7193", "2.7193 2.7193 0.0000"], "supercell_matrix": [[-4, -3, -1], [-2, 2, 1], [-2, -3, -4]], "nearest_image_Å": 12.8}, "run_times": ["r²SCAN relaxation in VASP, with core levels and a triplet's single point, 2 runs (119 to 120 atoms): 486 to 552 s each on 16 vCPUs (Intel Xeon).", "r²SCAN relaxation of the perfect cell in VASP, with core levels (120 atoms): 213 s on 16 vCPUs (AMD EPYC).", "r²SCAN single point in VASP, and its Bader charges in critic2, 3 runs (119 to 120 atoms): 183 to 225 s each on 16 vCPUs (AMD EPYC, Intel Xeon).", "r²SCAN single points without a core hole and with each, in VASP, from a semilocal warm-up, 3 runs (119 to 120 atoms): 444 to 968 s each on 16 vCPUs (AMD EPYC).", "HSE06 single point without a core hole, in VASP, from a semilocal warm-up, 3 runs (119 to 120 atoms): 750 to 1,107 s each on 16 vCPUs (AMD EPYC).", "HSE06 single point with a core hole, in VASP, from a semilocal warm-up, 5 runs (119 to 120 atoms): 835 to 1,341 s each on 16 vCPUs (AMD EPYC, Intel Xeon).", "PBEsol single points without a core hole and with each, in VASP, from a semilocal warm-up, 3 runs (119 to 120 atoms): 162 to 421 s each on 16 vCPUs (AMD EPYC, Intel Xeon).", "PBEsol single point without a core hole, in VASP, from a semilocal warm-up (120 atoms): 163 s on 16 vCPUs (AMD EPYC)."]}